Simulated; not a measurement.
{"formula": "Pa7Te", "space_group": "Fm-3m", "property": "plasma frequency and Fermi velocity", "method": {"name": "r²SCAN", "program": "The DFT code and BoltzTraP2 26.3.1", "known_error": "In our tests on 28 metals, its plasma frequencies missed the measured ones by 13% in the median and were mostly too high, most of all in the magnets Fe and FeSn, at 1.7 and 2.6 times the measured."}, "notes": ["BoltzTraP2 interpolated the bands from 1661 irreducible k-points. The sums over the Fermi surface are at 300 K, without spin–orbit coupling. The plasma frequency is Drude's, unscreened. All electrons are taken to have one mean free path λ, which isn't calculated. Correlations that make electrons heavier are left out.", "In reality an actinide's 5f bands are much changed by spin–orbit coupling and by correlation, which are left out, so these figures are only a rough guide wherever those bands reach the Fermi level.", "The remaining notes are on the crystal's structure and ground state.", "Few compounds of Pa have been made, so a missing competing phase is likelier than usual.", "DFT can miss strong correlation in the 5f bands of protactinium, so the real states at the Fermi level may be quite different."], "structure": {"cell": {"a": 9.209}, "sites": [["Pa", "4a", 0, 0, 0], ["Pa", "24d", 0, 0.25, 0.25], ["Te", "4b", 0.5, 0.5, 0.5]], "relaxed_in": "r²SCAN", "starting_structure": "a calculated one from the Alexandria database"}, "values": {"plasma_frequency_eV": 5.04, "rms_fermi_velocity_1e5_m_per_s": 4.06, "resistivity_times_mean_free_path_1e-16_ohm_m2": 8.62}, "ground_state": {"method": "r²SCAN", "program": "dft", "energy_above_hull_meV_per_atom": 0, "magnetic_order": "none"}, "notes_on_the_results": {"notes": ["On their own k-mesh, these sums have 1.43 states per eV and atom at the Fermi level."]}, "run_times": {"this_property": ["r²SCAN single point with band energies, 3 runs (8 atoms, 6×6×6 k-mesh): from 16 s (bands at 20 k-points) to 28 s (bands at 104 k-points) on 4 vCPUs (Intel Xeon), summing to 62 s.", "r²SCAN single point with band energies, 9 runs (8 atoms, 6×6×6 k-mesh): from 14 s (bands at 256 k-points) to 44 s (bands at 320 k-points) on 16 vCPUs (Intel Xeon), summing to 4.2 min.", "BoltzTraP2, band interpolation and Boltzmann transport, 6 runs (8 atoms): from 4 s (12 bands, 20 irreducible k-points) to 53 s (13 bands, 1,661 irreducible k-points) on 4 vCPUs (AMD EPYC), summing to 96 s.", "Together these used 77 vCPU-minutes."]}}